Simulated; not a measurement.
{"formula": "Cr2SiO4", "space_group": "Fddd", "property": "relaxed structure and ground state", "method": {"name": "revPBE", "program": "dft", "in_general": "The crystal is relaxed with density functional theory in a plane-wave PAW code, using revPBE, a GGA functional, with spin. DFT starts from a learned potential's guess (PET-MAD or PET-OMat) where that lies near the starting structure, and from the starting structure too where the guess goes far. A few collinear magnetic orders are tried wherever a moment survives, and the relaxation keeps the starting symmetry unless such an order lowers it. All this is at 0 K, for perfectly ordered crystals, without zero-point energy, spin–orbit coupling, a Hubbard U or long-range dispersion forces."}, "values": {"volume_Å3_per_atom": 11.77, "density_g_per_cm3": 3.95, "formation_energy_eV_per_atom": -1.837, "band_gap_eV": 1.68, "least_direct_gap_eV": 1.75, "magnetic_order": "antiferromagnetic", "net_spin_moment_μB_per_formula_unit": 0.0, "largest_atomic_spin_moment_μB": 2.75}, "structure": {"origin_choice": 2, "cell": {"a": 5.762, "b": 10.281, "c": 11.122}, "sites": [["Cr", "16f", 0.125, 0.5019, 0.125], ["Si", "8a", 0.125, 0.125, 0.125], ["O", "32h", 0.0472, 0.2761, 0.4512]], "relaxed_in": "revPBE", "starting_structure": "a measured one from the Crystallography Open Database", "before_relaxation": {"space_group": "Fddd", "origin_choice": 2, "cell": {"a": 5.701, "b": 9.585, "c": 11.165}, "sites": [["Cr", "16f", 0.125, 0.4815, 0.125], ["Si", "8a", 0.125, 0.125, 0.125], ["O", "32h", 0.0434, 0.2696, 0.4516]]}}, "measured": ["Measured at an unlisted temperature: a = 5.701 Å, b = 9.585 Å and c = 11.165 Å (Miletich et al., Physics and Chemistry of Minerals, 1999; COD 9006641). The relaxed volume is 8.0% larger. In the measured cell, the relaxed fractional coordinates put every atom within 0.20 Å of its measured place."], "notes_on_the_results": {"notes": ["Relaxed Cr₂SiO₄: space group Fddd, 14 atoms in the primitive cell, 11.77 Å³ per atom, 3.95 g/cm³", "Neighbours: Cr has 4 O (2 at 2.01 and 2 at 2.08 Å) and 1 Cr at 2.53 Å [CrO₄, with angles of 80, 102, 164 and 166°]. Si has 4 O at 1.65 Å [SiO₄ tetrahedron, angles 104 to 118°]. O has 1 Si at 1.65 Å and 2 Cr at 2.01 and 2.08 Å. The shortest Cr–Si distance is 3.15 Å.", "Formation energy: −1.837 eV per atom, from antiferromagnetic bcc Cr (space group Im-3m), Si (space group Fd-3m) and O₂ molecules.", "Magnetism: antiferromagnetic, with no net moment. Spins are opposed in all of the Cr–Cr pairs at 2.53 Å and in all at 3.13 Å. The spins form alternating (011) layers, 1.9 Å apart. The moments within atomic spheres, whose radii are about 0.4 of each atom's shortest bond and so grow with it, are Cr ±2.75 μB.", "This is the lowest state found from 26 collinear starts. On one structure close to the final one, rougher runs with fewer k-points give the states these energies in meV per Cr, by the share of Cr–Cr pairs that are opposed: this order (all at 2.53 Å and all at 3.13 Å), −415; all at 2.53 Å and 3/4 at 3.13 Å, −408; all at 2.53 Å and half at 3.13 Å, −400; all at 2.53 Å and 1/4 at 3.13 Å, −397; parallel, 0. With each relaxed and with the full k-points, this state lies 243 meV per Cr below parallel spins. The list leaves out further states, from −392 up.", "Band gap (revPBE): 1.68 eV, indirect, from Γ to the zone-boundary point k = (0.5, 0.5, 0.5). The least direct gap is 1.75 eV, at Γ. Here k is in the reciprocal axes of the conventional cell."]}, "run_times": {"this_calculation": ["revPBE single point, 22 runs (spin-polarised): from 6 s (14 atoms, 96 k-points, light settings) to 41 s (14 atoms, 256 k-points) on 4 vCPUs, summing to 7.0 min.", "revPBE single point, 12 runs (28 atoms, spin-polarised, light settings): from 4 s (48 k-points) to 19 s (108 k-points) on 16 vCPUs, summing to 1.8 min.", "revPBE relaxation, 4 runs (spin-polarised): from 7 s (14 atoms, 5×5×5 k-mesh, 2 steps) to 24 s (14 atoms, 5×5×5 k-mesh, 7 steps) on 16 vCPUs, summing to 54 s.", "revPBE relaxation, 3 runs (14 atoms, spin-polarised): from 14 s (4×4×4 k-mesh, 2 steps) to 63 s (4×4×4 k-mesh, 8 steps) on 4 vCPUs (Intel Xeon), summing to 1.8 min.", "revPBE single point with band energies (14 atoms, 240 k-points, bands at 89 k-points, spin-polarised): 11 s on 16 vCPUs (AMD EPYC).", "revPBE single point with band energies (14 atoms, 240 k-points, bands at 29 k-points, spin-polarised): 50 s on 4 vCPUs (Intel Xeon).", "Together these used 84 vCPU-minutes."]}}